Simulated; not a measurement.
{"formula": "RbCmTe4", "space_group": "P4/nbm", "property": "relaxed structure and formation energy", "method": {"name": "r²SCAN+rVV10", "program": "dft", "known_error": "On compounds of Pa to Cm in our tests, with or without rVV10, it missed over 50 measured formation enthalpies by 0.07 to 0.08 eV per atom and 147 volumes by 2.2% on average."}, "notes": ["DFT took every step of the relaxation. No distortion of lower symmetry was looked for, except any that an order of spins or orbitals brings, so the crystal may be unstable against one.", "The values with spin–orbit coupling rest on a further run, with no atom moved and the spins started along c. All the others leave it out. With Pa to Cm we haven't tested the coupling's effect on the formation energy against measurement, and it can differ much between functionals and between programs.", "The hull is built from a list of measured and predicted phases of these elements, in the same method. Most of those were relaxed by a learned potential and then loosely by DFT, which in a few left the potential's cell as it was.", "In our tests the cohesive energies of Th to Cm missed by up to 1 eV per atom.", "The density takes Cm's mass number as 247.", "Our list of phases has no other structure of this formula, so none was compared.", "Nearly all the compounds of Cm from which the hull is built are copies of like elements' compounds, so a missing competing phase is likelier than usual.", "Curium has no stable isotope, so this crystal is radioactive.", "Its gap is called direct or indirect in the zone of the magnetic cell, which is twice as large as the crystal's primitive cell and folds its bands.", "Without spin–orbit coupling, a narrow gap in r²SCAN+rVV10 of a compound of Sb, Te, Hg or Tl can be too wide as well as too narrow.", "r²SCAN+rVV10 can choose the wrong magnetic order, or give one to a crystal that really has none."], "caution": "Some of these results are doubtful; see the notes after them.", "values": {"formation_energy_eV_per_atom": -1.069, "energy_above_hull_meV_per_atom": 0, "cohesive_energy_eV_per_atom": 3.57, "band_gap_eV": 0.54, "gap_is_direct": false, "least_direct_gap_eV": 0.72, "density_g_per_cm3": 6.54, "volume_Å3_per_atom": 35.68, "magnetic_order": "antiferromagnetic", "kind_of_order_is_decided_in_this_method": true, "net_moment_μB_per_formula_unit": 0.0, "formation_energy_with_spin_orbit_eV_per_atom": -1.052, "band_gap_with_spin_orbit_eV": 0.46, "dimensions_of_bonding": 3, "is_polar": false, "nearest_neighbours_Å": {"Te–Te": 2.8, "Cm–Te": 3.24, "Rb–Te": 3.74}, "neighbours": {"Rb": "8 Te at 3.74 Å", "Cm": "8 Te at 3.24 Å [CmTe₈ square antiprism]", "Te": "1 Te at 2.80 Å, 2 Cm at 3.24 Å and 2 Rb at 3.74 Å"}, "lowest_mixture_of_other_formulas": [{"formula": "CmTe3", "space_group": "Cmcm", "share_of_atoms": 0.381, "formation_energy_eV_per_atom": -1.043, "structure_is_by_analogy": true}, {"formula": "Rb2Te5", "space_group": "C2/m", "share_of_atoms": 0.333, "formation_energy_eV_per_atom": -0.642, "structure_is_from": "the Materials Project"}, {"formula": "RbCmTe2", "space_group": "R-3m", "share_of_atoms": 0.286, "formation_energy_eV_per_atom": -1.568, "structure_is_by_analogy": true}], "energy_above_that_mixture_meV_per_atom": -10}, "structure": {"origin_choice": 2, "cell": {"a": 6.894, "c": 9.008}, "sites": [["Rb", "2a", 0.25, 0.25, 0], ["Cm", "2b", 0.25, 0.25, 0.5], ["Te", "8m", 0.1066, 0.8934, 0.2934]], "relaxed_in": "r²SCAN+rVV10", "before_relaxation": {"source": "a calculated one, made by putting other elements into a structure from the Materials Project or the Crystallography Open Database, with its cell estimated from like compounds, by learned potentials and a fit to DFT's volumes", "space_group": "P4/nbm", "origin_choice": 2, "cell": {"a": 6.984, "c": 9.074}, "sites": [["Rb", "2a", 0.25, 0.25, 0], ["Cm", "2b", 0.25, 0.25, 0.5], ["Te", "8m", 0.108, 0.892, 0.2938]]}}, "notes_on_the_results": {"notes": ["Through its 8 Te, Cm shares edges with 4 Cm. That count leaves out Rb.", "The formation energy is relative to bcc Rb, antiferromagnetic distorted double hcp Cm and trigonal Te.", "The relaxed crystal is itself among the listed phases, one built by analogy with a form of RbNdTe₄.", "Spin–orbit coupling changes the gap by at most a third, and on average narrows the direct gaps by under a third of the least one, so the bands are taken not to be inverted by it. Its band edges weren't searched for again with spin–orbit coupling, so its gap with that may be too wide."]}, "run_times": {"relaxation_and_ground_state": ["r²SCAN+rVV10 single point, 4 runs (12 atoms, spin-polarised): from 55 s (36 k-points) to 90 s (36 k-points, light settings) on 4 vCPUs, summing to 4.9 min.", "r²SCAN+rVV10 single point, 7 runs (spin-polarised): from 33 s to 84 s (both of those: 24 atoms, 16 k-points, light settings) on 16 vCPUs, summing to 5.1 min.", "r²SCAN+rVV10 relaxation, 3 runs (spin-polarised): from 64 s (12 atoms, 96 k-points, 3 steps) to 2.8 min (24 atoms, 48 k-points, 4 steps) on 16 vCPUs (AMD EPYC), summing to 5.8 min.", "r²SCAN+rVV10 single point with band energies, 3 runs (24 atoms, spin-polarised): from 46 s (3×3×3 k-mesh, bands at 11 k-points) to 91 s (48 k-points, bands at 35 k-points) on 16 vCPUs (AMD EPYC), summing to 3.4 min.", "r²SCAN+rVV10+SOC single point with band energies (24 atoms, 3×3×3 k-mesh, bands at 11 k-points): 11 min on 16 vCPUs (AMD EPYC).", "Together these used 7.0 vCPU-hours."]}}